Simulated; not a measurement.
{"formula": "Sr6BiFe(BO3)6", "space_group": "R-3", "property": "Bader charges", "method": {"name": "r²SCAN+U (U = 2.5 eV on Fe), with Bader's analysis of the density", "program": "our DFT code", "known_error": "In our tests on over 100 crystals, our DFT code's and VASP's mean charges of an element differed by 0.01 e in the median, and by about 0.3 e at most, in perchlorates, where our DFT code's match a calculation with all the electrons."}, "notes": ["Sites are numbered by element in the order of the structure's list, and are given only where an element's atoms differ by 0.05 e or more.", "A Bader charge is not an oxidation state: in a salt it's usually smaller, and in an alloy it also counts how the atoms share the space.", "Our own script averages the atoms' charges, and gives any maximum of the density on a bond between two like atoms of a non-metal or metalloid to those atoms.", "The values leave out spin–orbit coupling.", "The remaining notes are on the crystal's structure and ground state.", "In our tests on oxides, the gap in r²SCAN with a U missed measured ones by 0.5 eV on average, and was about as often too wide as too narrow.", "r²SCAN+U can choose the wrong magnetic order, or give one to a crystal that really has none."], "caution": "The crystal's structure or ground state is in some doubt; see the notes after the results.", "structure": {"cell": {"a": 12.272, "c": 9.236}, "sites": [["Sr", "18f", 0.0429, 0.4706, 0.3055], ["Bi", "3a", 0, 0, 0], ["Fe", "3b", 0, 0, 0.5], ["B", "18f", 0.0572, 0.1951, 0.2435], ["O", "18f", 0.004, 0.2613, 0.1916], ["O", "18f", 0.035, 0.8678, 0.1559], ["O", "18f", 0.0433, 0.1588, 0.3876]], "relaxed_in": "r²SCAN+U (U = 2.5 eV on Fe)", "starting_structure": "a calculated one from the Materials Cloud three-dimensional crystals database, as copied in the data set Massive Atomic Diversity"}, "values": {"mean_charges_e": {"Sr": 1.66, "Bi": 2.03, "Fe": 1.98, "B": 2.39, "O": -1.57}, "charges_of_unlike_sites_e": {"O1": -1.61, "O2": -1.55, "O3": -1.55}, "mean_basin_volumes_Å3": {"Sr": 16.4, "Bi": 17.3, "Fe": 7.6, "B": 1.6, "O": 14.9}}, "ground_state": {"method": "r²SCAN+U", "program": "our DFT code", "energy_above_hull_meV_per_atom": 0, "magnetic_order": "ferromagnetic", "kind_of_order_is_decided_in_this_method": false}, "notes_on_the_results": {"notes": ["The remaining notes are on the crystal's structure and ground state.", "The magnetic order is undecided, since the lowest states are too close to rank with confidence. The spins lie 7.7 Å or more apart and hardly couple, so they would be paramagnetic at all but the lowest temperatures."]}, "run_times": {"this_property": ["Our DFT code, r²SCAN+U single point with Bader charges (32 atoms, 100 k-points, spin-polarised): 33 s on 16 vCPUs (AMD EPYC)."]}}